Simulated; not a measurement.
{"formula": "Pt4AgAu4", "space_group": "I4/mmm", "property": "optical response and colour of a metal", "method": {"name": "r²SCAN", "program": "dft", "known_error": "In our tests on 21 metals, its reflectance near 633 nm missed the measured one by 4 percentage points in the median, but by 19 to 28 in copper, TiN and AuAl₂, and in an earlier test by 38 in VN."}, "notes": ["The spectrum is that of independent particles, without local fields or spin–orbit coupling. The free electrons' damping isn't calculated, but taken as 0.1 eV. The transitions between bands are smeared by 0.1 eV, and their lifetimes, which would smooth peaks and dips, are left out.", "A reflectance is a flat surface's at normal incidence, and the colour is that of its mirror reflection in daylight. They and ε are means over polarisations. The film is free-standing and has that mean ε, and the sunlight is AM1.5G. The sphere is far smaller than the wavelength, and a value for a range is a mean over photon energy.", "r²SCAN puts the filled d bands of Au too high, so any transitions from them begin too low, in a true metal by some tenths of an eV.", "The lowest plasmon is taken as the first energy at which ε₁ rises through zero with an ε₂ under 2, or under 5 if that zero is sharp."], "values": {"unscreened_plasma_energy_of_free_electrons_eV": 6.16, "least_unscreened_plasma_energy_over_polarisations_eV": 5.79, "polarisation_of_plasmon_and_onset": "along c", "lowest_plasmon_eV": null, "interband_onset_eV": null, "reflectance_percent": {"450 nm": 58, "550 nm": 63, "633 nm": 66, "650 nm": 67}, "permittivity_at_633_nm": {"ε1": -11, "ε2": 19}, "interband_ε2": {"0.5 eV": 69, "0.75 eV": 41, "1 eV": 38, "1.25 eV": 30, "1.5 eV": 25, "2 eV": 18, "3 eV": 11, "5 eV": 5.2}, "plasmonic_quality_−ε1/ε2_at_633_nm": 0.58, "colour_CIELAB": {"L*": 83, "a*": 1, "b*": 5, "C*": 5}, "sunlight_absorbed_by_an_opaque_piece_percent": 31, "daylight_through_a_10_nm_film_percent": 25, "width_of_hyperbolic_range_eV": 0.0, "absorption_of_a_small_sphere_in_water_um2_per_um3": {"400 to 700 nm": 18, "700 to 1350 nm": 4.0}, "mean_interband_ε2_from_800_to_2500_nm": 37}, "structure": {"cell": {"a": 8.652, "c": 3.943}, "sites": [["Pt", "8i", 0.339, 0, 0], ["Ag", "2a", 0, 0, 0], ["Au", "8h", 0.333, 0.333, 0]], "relaxed_in": "r²SCAN", "starting_structure": "a calculated one from the Alexandria database"}, "ground_state": {"method": "r²SCAN", "program": "dft", "energy_above_hull_meV_per_atom": 43, "magnetic_order": "none"}, "notes_on_the_results": {"notes": ["The free electrons' plasma energy is 6.16 eV (5.8 across c and 6.8 along c). The plasmon is given for light polarised along c, where the crystal conducts best. That polarisation's ε₁ first rises through zero at 5.48 eV, but with an ε₂ of 4.7 that is too damped to count as a plasmon. With such a loss a zero counts only if its width is under a fifth of its energy, and this one's width is more than that energy. That polarisation has no plasmon up to 24 eV.", "For light polarised along c, the ε₂ of the transitions between bands is already over 1 at 0.3 eV, the lowest energy that is looked at, so no onset is given.", "At 633 nm, depending on the polarisation, it reflects 65% across c and 68% along c, a contrast of 3 points.", "The absorption of a small sphere of it in water has no strong, clear peak between 0.5 and 5 eV, but rises to 80 μm² per μm³ by 5 eV. The sphere's plasmon needs ε₁ near −3.5 and a small ε₂.", "From 5.48 eV to 5.58 eV, ε₁ is negative for one polarisation and positive for another. But to count as hyperbolic it has to be larger in size than ε₂ in both, and no such range is 0.05 eV wide. Within that stretch it comes nearest at 5.53 eV, where ε is −0.09 + 4.7i across c and 0.07 + 4.7i along c."]}, "run_times": {"this_property": ["r²SCAN single point with independent-particle optics (9 atoms, 375 k-points, 151 bands, k·p interpolation between the k-points): 2.0 min on 4 vCPUs (Intel Xeon)."]}}